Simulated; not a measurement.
{"molecule": "La(NMe2)2(OH)", "what": "How bis(dimethylamido)(hydroxo)lanthanum ionises, takes up an electron and breaks into ions, in the gas", "formula": "C4H13LaN2O", "ligands": {"NMe2": "dimethylamido", "OH": "hydroxo"}, "about": "Each species is calculated as one molecule in vacuum, in its lowest form found. Molecules are chosen to fill series, and some have never been made.", "series": ["The ions of M(NMe2)2(OH), in the gas", "The ions of La(OH)X2, in the gas", "The ions of La(NMe2)2X, in the gas", "The ions of La(NMe2)₃₋ₙ(OH)ₙ, in the gas", "Ions by the loss of NMe2 from M(NMe2)2(OH), in the gas", "Ions by the loss of X from La(OH)X2, in the gas", "Ions by the loss of NMe2 from La(NMe2)2X, in the gas", "Ions by the loss of OH from M(NMe2)2(OH), in the gas", "Ions by the loss of OH from La(OH)X2, in the gas", "Ions by the loss of X from La(NMe2)2X, in the gas"], "method": {"program": "PySCF 2.15.1, with density fitting. Our own code converges most of its orbitals, by direct minimisation, moves the atoms, and does some of its sums in a faster order.", "structures": "Relaxed in ωB97X-D3(BJ) and def2-TZVP (def2-SVP on C and H past 12 atoms), with core potentials beyond Kr, and with diffuse s and p functions for an anion. Differences of its forces gave the harmonic vibrations. Hirshfeld's charges and spins rest on spherical, spin-restricted Hartree–Fock atoms in their ground configurations, with fractional fillings.", "search": "A neutral's shapes, conformers and spins were searched with the learned potential OrbMol-v2, and then with DFT. Each ion was relaxed in its likely spins, first in def2-SVP, from the neutral's structure, from forms that the potential proposed and, with up to 8 atoms, from stretched and bent ones. NMe2⁺ also started with a hydrogen moved on to the radical's N, O or S. An ion is given in the lowest form that any start reached, even if its bonds changed. Other isomers weren't searched for, and may lie lower.", "energies": "Differences of single points on those structures, with all electrons and scalar relativity (X2C), in x2c-TZVPPall with diffuse s, p and d functions (on H, x2c-TZVPall with a diffuse s). Each electronic state is the lowest found in ωB97X-D3(BJ), and the other methods start from it. Open shells are unrestricted, and so is a singlet where that was found to lower it. The main method is ωB97M-V, whose VV10 term is added after convergence, and B2GP-PLYP is a double hybrid. Each species has the spin that is lowest in ωB97M-V, unless all three other functionals put another lower. PBE0, and r²SCAN more so, tend to spread a hole or an extra electron too widely, which makes such ions too stable. An anion counts only if it holds its electron, in ωB97M-V and at its own structure, since the energy of one that doesn't depends on the basis.", "CCSD(T)": "On BHandHLYP's determinant of the same state, in x2c-QZVPPall with diffuse s to f functions (on H, x2c-TZVPPall with diffuse s and p). The empty orbitals are cut to the natural ones with fillings over about 10⁻⁴, and MP2 adds the rest. The valence is correlated, with the outer core of groups 1 to 12 and the filled d shell of groups 13 and 14. It isn't extrapolated to a complete basis.", "shared_terms": "Every method's value includes the same spin–orbit shift, from two-component X2C with Boettger's screening, in a split-valence basis, with 30% exact and 70% non-collinear Slater exchange, whose spin part is scaled where a transition metal's spin would otherwise change. In tests that scaling itself lowered a state by up to 0.14 eV (2% of an ionisation energy), and which states had it isn't recorded. The shift can also miss much of a degenerate level's lowering, which matters most in small radicals of heavy metals. Adiabatic values and thresholds are for 0 K, with the same unscaled zero-point energies. Vertical ones have none. An affinity is positive where the anion lies below the neutral.", "neutrals_whose_search_was_refined_in_PBE0-D3(BJ)_in_dft": ["La(NMe2)2(OH)", "NMe2", "La(NMe2)2", "OH"]}, "checks_against_measurements": ["On 24 measured vertical ionisation energies of transition metals' compounds (d⁰ and d¹⁰ halides and oxides, metallocenes and two carbonyls), ωB97M-V is off by a mean of 0.22 eV (2.3%), which passes the limit of 5% that was set beforehand, as do its trends. It had no case like this one, so this counts as unchecked.", "On 23 measured adiabatic ionisation energies of transition metals' compounds (small oxides, carbonyls, Cp compounds and three monofluorides), ωB97M-V is off by a mean of 0.22 eV (2.9%), which passes the limit of 5% that was set beforehand, as do its trends. It had no case like this one, so this counts as unchecked.", "On 36 measured adiabatic electron affinities of transition metals' compounds (mostly oxides and carbonyls, with only two halides), ωB97M-V is off by a mean of 0.20 eV (9.8%), which passes the limit of 12% that was set beforehand, as do its trends. It had no case like this one, so this counts as unchecked.", "On 14 measured vertical detachment energies (two thirds of them of metal halides' closed-shell anions), ωB97M-V is off by a mean of 0.13 eV (2.7%), but that is too few to judge. It gave no value for 1 more. Its mean signed error is -2.0%, and its largest is 0.22 eV. Its differences between related molecules are 17% off, and 5 of the 5 that are clearly not zero have the right sign. The other methods' mean errors are PBE0-D3(BJ) 11.1% on 14, r²SCAN-D4 15.0% on 14, B2GP-PLYP-D3(BJ) 5.4% on 14, CCSD(T) 1.2% on 14.", "On 16 measured thresholds of dissociative ionisation (of halomethanes, three hydrides and three carbonyls), ωB97M-V is off by a mean of 0.25 eV (2.1%), which passes the limit of 3% that was set beforehand, as do its trends. It had no case like this one, so this counts as unchecked.", "Vertical affinities and the other thresholds have no check of their own."], "check_of_the_search": "120 of these molecules, of up to 25 atoms, were drawn at random and calculated again from other starts, with twice the search. Of 63 main-group ones, 59 kept their ionisation energies and adiabatic affinity within 0.05 eV (about 0.5% of an ionisation energy), and in 1 a value changed by over 0.2 eV or only one search found the ion. Of 57 with a transition metal, 54 kept their ionisation energies and adiabatic affinity within 0.05 eV (about 0.5% of an ionisation energy), and in none a value changed by over 0.2 eV or only one search found the ion.", "check_in_a_second_code": "Psi4 1.11 repeated ωB97M-V's single points for 56 small molecules drawn at random, from its own first guess and with no search for the electronic state. Of 99 adiabatic ionisation energies and affinities, 88 agree within 0.02 eV (about 0.2% of an ionisation energy, or 1% of an affinity), and 9 differ by over 0.1 eV. In 8 of those Psi4's total energies are the higher, as they would be if it stopped in a higher state. The median difference is 0.3 meV. ", "ionisation": {"vertical_ionisation_energy": {"eV": {"ωB97M-V": 7.3, "PBE0-D3(BJ)": 6.88, "r²SCAN-D4": 6.62, "B2GP-PLYP-D3(BJ)": 7.29, "CCSD(T)": 7.34}, "agreement": "They agree on its sign, and span 0.72 eV (10% of ωB97M-V's).", "of_which_eV": {"spin–orbit": 0.0}}, "adiabatic_ionisation_energy": {"eV": {"ωB97M-V": 6.56, "PBE0-D3(BJ)": 6.4, "r²SCAN-D4": 6.25, "B2GP-PLYP-D3(BJ)": 6.54, "CCSD(T)": 6.61}, "agreement": "They agree on its sign, and span 0.36 eV (5% of ωB97M-V's).", "of_which_eV": {"zero-point": 0.0, "spin–orbit": 0.01}}, "the_ion's_relaxation_from_the_neutral's_structure_in_ωB97M-V_eV": -0.75, "the_orbital_that_is_emptied_in_ωB97M-V": {"percent_on": {"N 2p": 72, "H 1s": 18, "La 5d": 5}, "rms_radius_Å": 1.8, "without_that_electron_it_is_a": "doublet"}}, "attachment": {"vertical_electron_affinity": {"eV": {"ωB97M-V": 0.06, "PBE0-D3(BJ)": 0.26, "r²SCAN-D4": 0.3, "B2GP-PLYP-D3(BJ)": 0.19, "CCSD(T)": 0.23}, "agreement": "They agree on its sign, and span 0.24 eV (400% of ωB97M-V's).", "of_which_eV": {"spin–orbit": 0.0}}, "adiabatic_electron_affinity": {"eV": {"ωB97M-V": 0.25, "PBE0-D3(BJ)": 0.41, "r²SCAN-D4": 0.44, "B2GP-PLYP-D3(BJ)": 0.37, "CCSD(T)": 0.42}, "agreement": "They agree on its sign, and span 0.19 eV (76% of ωB97M-V's).", "of_which_eV": {"zero-point": 0.06, "spin–orbit": 0.0}}, "anion's_vertical_detachment_energy": {"eV": {"ωB97M-V": 0.38, "PBE0-D3(BJ)": 0.53, "r²SCAN-D4": 0.51, "B2GP-PLYP-D3(BJ)": 0.47, "CCSD(T)": 0.53}, "agreement": "They agree on its sign, and span 0.15 eV (39% of ωB97M-V's).", "of_which_eV": {"spin–orbit": 0.0}}, "the_ion's_relaxation_from_the_neutral's_structure_in_ωB97M-V_eV": -0.13, "the_extra_electron's_orbital_in_the_relaxed_anion_in_ωB97M-V": {"percent_on": {"La 6s": 44, "La 5d": 17, "beyond the free atoms' filled and partly filled shells": 37}, "rms_radius_Å": 3.5, "without_that_electron_it_is_a": "singlet"}}, "breaking": {"a_threshold_is": "The least energy that an electron has to bring, for two parts at rest in their lowest forms. An ion can appear later than that, since no barrier or rate of breaking is calculated, and attachment happens only at the molecule's resonances, which aren't calculated either. A negative threshold means that the step gives out energy. To break a bond into neutrals or an ion pair, an electron usually has to excite the molecule first, which can take several eV more than the energy given. Only the breaks that are listed were calculated, and another, such as one within a ligand or the loss of H2 or HX, may need less.", "breaks": [{"parts": [{"species": "La(NMe2)(OH)", "name": "(dimethylamido)(hydroxo)lanthanum", "spins": {"La(NMe2)(OH)": "doublet", "La(NMe2)(OH)⁺": "singlet", "La(NMe2)(OH)⁻": "singlet"}, "in_ωB97M-V_eV": {"adiabatic ionisation energy": 4.63, "adiabatic electron affinity": 0.61}}, {"species": "NMe2", "name": "dimethylaminyl radical", "spins": {"NMe2": "doublet", "NMe2⁺": "singlet", "NMe2⁻": "singlet"}, "in_ωB97M-V_eV": {"adiabatic ionisation energy, to NMe2⁺ (rearranged)": 5.76, "adiabatic electron affinity": 0.47}, "notes": ["NMe2⁺ has 1 stretched or broken C–H bond (1.97 Å) and 1 new N–H contact at a bonding distance (1.02 Å).", "In the search's def2-SVP, the lowest form with the neutral's bonds is a triplet 3.2 eV higher, which may not be a minimum."]}], "thresholds": [{"bond dissociation energy at 0 K": "La(NMe2)2(OH) → La(NMe2)(OH) + NMe2", "eV": {"ωB97M-V": 3.41, "PBE0-D3(BJ)": 3.2, "r²SCAN-D4": 3.09, "B2GP-PLYP-D3(BJ)": 3.38, "CCSD(T)": 3.38}, "agreement": "They agree on its sign, and span 0.32 eV (9% of ωB97M-V's).", "of_which_eV": {"zero-point": -0.08, "spin–orbit": 0.01}}, {"dissociative ionisation": "e⁻ + La(NMe2)2(OH) → La(NMe2)(OH)⁺ + NMe2 + 2 e⁻", "eV": {"ωB97M-V": 8.03, "PBE0-D3(BJ)": 7.92, "r²SCAN-D4": 7.79, "B2GP-PLYP-D3(BJ)": 8.11, "CCSD(T)": 8.1}, "agreement": "They agree on its sign, and span 0.32 eV (4% of ωB97M-V's).", "of_which_eV": {"zero-point": -0.05, "spin–orbit": -0.02}, "dissociation_energy_of_La(NMe2)2(OH)⁺_into_these_in_ωB97M-V_eV": 1.48}, {"dissociative ionisation": "e⁻ + La(NMe2)2(OH) → La(NMe2)(OH) + NMe2⁺ (rearranged) + 2 e⁻", "eV": {"ωB97M-V": 9.16, "PBE0-D3(BJ)": 9.09, "r²SCAN-D4": 9.08, "B2GP-PLYP-D3(BJ)": 9.11, "CCSD(T)": 9.11}, "agreement": "They agree on its sign, and span 0.08 eV (1% of ωB97M-V's).", "of_which_eV": {"zero-point": 0.07, "spin–orbit": 0.01}, "dissociation_energy_of_La(NMe2)2(OH)⁺_into_these_in_ωB97M-V_eV": 2.61}, {"dissociative attachment": "e⁻ + La(NMe2)2(OH) → La(NMe2)(OH)⁻ + NMe2", "eV": {"ωB97M-V": 2.79, "PBE0-D3(BJ)": 2.67, "r²SCAN-D4": 2.65, "B2GP-PLYP-D3(BJ)": 2.78, "CCSD(T)": 2.6}, "agreement": "They agree on its sign, and span 0.19 eV (7% of ωB97M-V's).", "of_which_eV": {"zero-point": -0.12, "spin–orbit": -0.01}, "dissociation_energy_of_La(NMe2)2(OH)⁻_into_these_in_ωB97M-V_eV": 3.04}, {"dissociative attachment": "e⁻ + La(NMe2)2(OH) → La(NMe2)(OH) + NMe2⁻", "eV": {"ωB97M-V": 2.94, "PBE0-D3(BJ)": 2.8, "r²SCAN-D4": 2.69, "B2GP-PLYP-D3(BJ)": 2.92, "CCSD(T)": 2.86}, "agreement": "They agree on its sign, and span 0.25 eV (9% of ωB97M-V's).", "of_which_eV": {"zero-point": -0.16, "spin–orbit": 0.01}, "dissociation_energy_of_La(NMe2)2(OH)⁻_into_these_in_ωB97M-V_eV": 3.19}, {"ion pair": "e⁻ + La(NMe2)2(OH) → La(NMe2)(OH)⁺ + NMe2⁻ + e⁻", "eV": {"ωB97M-V": 7.57, "PBE0-D3(BJ)": 7.52, "r²SCAN-D4": 7.39, "B2GP-PLYP-D3(BJ)": 7.64, "CCSD(T)": 7.59}, "agreement": "They agree on its sign, and span 0.25 eV (3% of ωB97M-V's).", "of_which_eV": {"zero-point": -0.12, "spin–orbit": -0.02}}]}, {"parts": [{"species": "La(NMe2)2", "name": "bis(dimethylamido)lanthanum", "spins": {"La(NMe2)2": "doublet", "La(NMe2)2⁺": "singlet", "La(NMe2)2⁻": "singlet"}, "in_ωB97M-V_eV": {"adiabatic ionisation energy": 4.54, "adiabatic electron affinity": 0.6}}, {"species": "OH", "name": "hydroxyl radical", "spins": {"OH": "doublet", "OH⁺": "triplet", "OH⁻": "singlet"}, "in_ωB97M-V_eV": {"adiabatic ionisation energy": 12.98, "adiabatic electron affinity": 1.7}}], "thresholds": [{"bond dissociation energy at 0 K": "La(NMe2)2(OH) → La(NMe2)2 + OH", "eV": {"ωB97M-V": 5.28, "PBE0-D3(BJ)": 4.99, "r²SCAN-D4": 5.01, "B2GP-PLYP-D3(BJ)": 5.14, "CCSD(T)": 5.15}, "agreement": "They agree on its sign, and span 0.29 eV (5% of ωB97M-V's).", "of_which_eV": {"zero-point": -0.1, "spin–orbit": -0.01}}, {"dissociative ionisation": "e⁻ + La(NMe2)2(OH) → La(NMe2)2⁺ + OH + 2 e⁻", "eV": {"ωB97M-V": 9.81, "PBE0-D3(BJ)": 9.61, "r²SCAN-D4": 9.61, "B2GP-PLYP-D3(BJ)": 9.76, "CCSD(T)": 9.79}, "agreement": "They agree on its sign, and span 0.20 eV (2% of ωB97M-V's).", "of_which_eV": {"zero-point": -0.07, "spin–orbit": 0.01}, "dissociation_energy_of_La(NMe2)2(OH)⁺_into_these_in_ωB97M-V_eV": 3.26}, {"dissociative ionisation": "e⁻ + La(NMe2)2(OH) → La(NMe2)2 + OH⁺ + 2 e⁻", "eV": {"ωB97M-V": 18.25, "PBE0-D3(BJ)": 17.94, "r²SCAN-D4": 18.0, "B2GP-PLYP-D3(BJ)": 18.07, "CCSD(T)": 18.08}, "agreement": "They agree on its sign, and span 0.31 eV (2% of ωB97M-V's).", "of_which_eV": {"zero-point": -0.14, "spin–orbit": -0.01}, "dissociation_energy_of_La(NMe2)2(OH)⁺_into_these_in_ωB97M-V_eV": 11.7}, {"dissociative attachment": "e⁻ + La(NMe2)2(OH) → La(NMe2)2⁻ + OH", "eV": {"ωB97M-V": 4.68, "PBE0-D3(BJ)": 4.47, "r²SCAN-D4": 4.57, "B2GP-PLYP-D3(BJ)": 4.57, "CCSD(T)": 4.41}, "agreement": "They agree on its sign, and span 0.27 eV (6% of ωB97M-V's).", "of_which_eV": {"zero-point": -0.14, "spin–orbit": 0.01}, "dissociation_energy_of_La(NMe2)2(OH)⁻_into_these_in_ωB97M-V_eV": 4.93}, {"dissociative attachment": "e⁻ + La(NMe2)2(OH) → La(NMe2)2 + OH⁻", "eV": {"ωB97M-V": 3.57, "PBE0-D3(BJ)": 3.41, "r²SCAN-D4": 3.4, "B2GP-PLYP-D3(BJ)": 3.4, "CCSD(T)": 3.37}, "agreement": "They agree on its sign, and span 0.20 eV (6% of ωB97M-V's).", "of_which_eV": {"zero-point": -0.1, "spin–orbit": -0.01}, "dissociation_energy_of_La(NMe2)2(OH)⁻_into_these_in_ωB97M-V_eV": 3.82}, {"ion pair": "e⁻ + La(NMe2)2(OH) → La(NMe2)2⁺ + OH⁻ + e⁻", "eV": {"ωB97M-V": 8.11, "PBE0-D3(BJ)": 8.03, "r²SCAN-D4": 8.0, "B2GP-PLYP-D3(BJ)": 8.02, "CCSD(T)": 8.01}, "agreement": "They agree on its sign, and span 0.11 eV (1% of ωB97M-V's).", "of_which_eV": {"zero-point": -0.07, "spin–orbit": 0.01}}]}], "notes": ["In ωB97M-V the lowest dissociative ionisation here is e⁻ + La(NMe2)2(OH) → La(NMe2)(OH)⁺ + NMe2 + 2 e⁻, at 8.03 eV. It's the lowest in the other methods too.", "In ωB97M-V the lowest dissociative attachment here is e⁻ + La(NMe2)2(OH) → La(NMe2)(OH)⁻ + NMe2, at 2.79 eV. It's the lowest in the other methods too."]}, "structures": [{"species": "La(NMe2)2(OH)", "spin": "singlet", "in_ωB97X-D3(BJ)": {"parts": [{"part": "La", "count": 1, "Hirshfeld_charge_e": 0.94}, {"part": "NMe2", "count": 1, "distances_Å": {"La–N": 2.312}, "Hirshfeld_charge_e": -0.29}, {"part": "NMe2", "count": 1, "distances_Å": {"La–N": 2.3}, "Hirshfeld_charge_e": -0.28}, {"part": "OH", "count": 1, "distances_Å": {"La–O": 2.203}, "Hirshfeld_charge_e": -0.37}], "angles_degrees": {"N–La–N": [119], "N–La–O": [120]}, "zero_point_energy_eV": 4.732, "atoms_Å": "La 0.000 0.000 0.000; C 0.447 0.491 -3.067; N 1.014 -0.368 -2.045; C 2.055 -1.209 -2.588; H -0.017 -0.077 -3.901; H 1.195 1.173 -3.523; H -0.351 1.136 -2.643; H 2.894 -0.621 -3.019; H 1.686 -1.873 -3.398; H 2.483 -1.858 -1.805; C 1.759 -2.118 1.497; N 0.700 -1.193 1.837; C 0.355 -1.251 3.239; H 2.706 -1.919 2.044; H 1.493 -3.178 1.690; H 2.005 -2.050 0.415; H -0.455 -0.537 3.467; H 0.004 -2.258 3.549; H 1.213 -0.999 3.898; O -1.584 1.519 0.191; H -2.256 2.198 0.149"}}, {"species": "La(NMe2)2(OH)⁺", "spin": "doublet", "⟨S²⟩_in_ωB97M-V": 0.76, "starts_relaxed": {"by the learned potential": 30, "by DFT": 3}, "in_ωB97X-D3(BJ)": {"parts": [{"part": "La", "count": 1, "Hirshfeld_charge_e": 1.07, "Hirshfeld_spin": 0.01}, {"part": "NMe2", "count": 1, "distances_Å": {"La–N": 2.571}, "Hirshfeld_charge_e": 0.33, "Hirshfeld_spin": 0.95}, {"part": "NMe2", "count": 1, "distances_Å": {"La–N": 2.212}, "Hirshfeld_charge_e": -0.11, "Hirshfeld_spin": 0.04}, {"part": "OH", "count": 1, "distances_Å": {"La–O": 2.124}, "Hirshfeld_charge_e": -0.28, "Hirshfeld_spin": 0.0}], "angles_degrees": {"N–La–N": [91], "N–La–O": [98, 109]}, "zero_point_energy_eV": 4.729, "atoms_Å": "La 0.000 0.000 0.000; C -0.188 -1.173 -3.301; N 0.744 -1.096 -2.204; C 1.926 -1.898 -2.370; H -0.445 -2.227 -3.513; H 0.279 -0.768 -4.219; H -1.104 -0.610 -3.076; H 2.406 -1.705 -3.347; H 1.646 -2.969 -2.353; H 2.650 -1.717 -1.563; C 1.392 -2.287 1.367; N 0.023 -1.967 1.013; C -0.927 -3.002 1.380; H 1.534 -2.433 2.454; H 1.771 -3.193 0.854; H 2.083 -1.458 1.078; H -1.944 -2.702 1.084; H -0.696 -3.962 0.883; H -0.929 -3.185 2.471; O -1.997 0.469 -0.548; H -2.921 0.668 -0.715"}}, {"species": "La(NMe2)2(OH)⁻", "spin": "doublet", "⟨S²⟩_in_ωB97M-V": 0.75, "starts_relaxed": {"by the learned potential": 30, "by DFT": 3}, "in_ωB97X-D3(BJ)": {"parts": [{"part": "La", "count": 1, "Hirshfeld_charge_e": 0.22, "Hirshfeld_spin": 0.91}, {"part": "NMe2", "count": 2, "distances_Å": {"La–N": 2.348}, "Hirshfeld_charge_e": -0.42, "Hirshfeld_spin": 0.04}, {"part": "OH", "count": 1, "distances_Å": {"La–O": 2.224}, "Hirshfeld_charge_e": -0.39, "Hirshfeld_spin": 0.01}], "angles_degrees": {"N–La–N": [105], "N–La–O": [109, 111]}, "zero_point_energy_eV": 4.671, "atoms_Å": "La 0.000 0.000 0.000; C -1.881 -1.684 -2.009; N -1.235 -0.399 -1.957; C -1.380 0.320 -3.192; H -2.982 -1.618 -2.168; H -1.483 -2.342 -2.818; H -1.737 -2.237 -1.058; H -0.857 1.291 -3.142; H -2.444 0.534 -3.450; H -0.956 -0.231 -4.066; C 2.801 2.065 -0.496; N 1.388 1.813 -0.504; C 0.641 2.931 -1.019; H 3.084 2.937 0.140; H 3.346 1.188 -0.104; H 3.210 2.277 -1.512; H 0.775 3.864 -0.426; H 0.896 3.185 -2.075; H -0.449 2.717 -1.006; O 1.210 -1.801 0.486; H 1.608 -2.643 0.702"}}], "run_times": ["ωB97X-D3(BJ) relaxations of a neutral species, with its vibrations, and its single points in four functionals and with spin–orbit coupling, and its ions at that structure, its Hartree–Fock orbitals and its dipole in small fields, in PySCF, 3 runs (12 to 21 atoms): 953 to 1,604 s each on 8 vCPUs (AMD EPYC, Intel Xeon).", "CCSD(T) in a quadruple-zeta basis, in PySCF, 9 runs (19 to 21 atoms): 966 to 13,347 s each on 32 vCPUs (AMD EPYC, Intel Xeon).", "CCSD(T) in a quadruple-zeta basis, in PySCF, with no result as it passed its time limit: 21,604 s on 32 vCPUs (Intel Xeon).", "CCSD(T) in a quadruple-zeta basis, in PySCF, 3 runs (21 atoms): 11,330 to 21,050 s each on 60 vCPUs (AMD EPYC, Intel Xeon).", "CCSD(T) in a quadruple-zeta basis, in PySCF, with no result as it ran out of memory, 2 runs: 2,503 to 3,707 s each on 32 vCPUs (AMD EPYC).", "search over the ions' shapes, conformers and spins, with the learned potential OrbMol-v2, 4 runs (9 to 21 atoms): 61 to 118 s each on 4 vCPUs (AMD EPYC).", "ωB97X-D3(BJ) relaxations of a cation, with its vibrations, and its single points in four functionals and with spin–orbit coupling, in PySCF, 3 runs (12 to 21 atoms): 415 to 1,854 s each on 8 vCPUs (AMD EPYC, Intel Xeon).", "ωB97X-D3(BJ) relaxations of an anion, with its vibrations, and its single points in four functionals and with spin–orbit coupling, in PySCF, 3 runs (12 to 21 atoms): 803 to 2,425 s each on 8 vCPUs (AMD EPYC, Intel Xeon).", "search over shapes, conformers and spins, with the learned potential OrbMol-v2 (12 atoms): 37 s on 4 vCPUs (AMD EPYC).", "CCSD(T) in a quadruple-zeta basis, in PySCF, 6 runs (12 atoms): 495 to 2,614 s each on 16 vCPUs (AMD EPYC, Intel Xeon).", "ωB97X-D3(BJ) relaxations of a neutral species, with its vibrations, and its single points in four functionals and with spin–orbit coupling, and its ions at that structure, its Hartree–Fock orbitals and its dipole in small fields, in PySCF, 2 runs (2 to 9 atoms): 21 to 333 s each on 4 vCPUs (AMD EPYC).", "CCSD(T) in a quadruple-zeta basis, in PySCF, 6 runs (2 to 9 atoms): 8 to 250 s each on 4 vCPUs (AMD EPYC, Intel Xeon).", "ωB97X-D3(BJ) relaxations of a cation, with its vibrations, and its single points in four functionals and with spin–orbit coupling, in PySCF, 2 runs (2 to 9 atoms): 16 to 185 s each on 4 vCPUs (AMD EPYC, Intel Xeon).", "ωB97X-D3(BJ) relaxations of an anion, with its vibrations, and its single points in four functionals and with spin–orbit coupling, in PySCF, 2 runs (2 to 9 atoms): 16 to 236 s each on 4 vCPUs (AMD EPYC)."]}